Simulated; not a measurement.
{"formula": "Zn6Ga8Al", "space_group": "P-31m", "property": "plasma frequency and Fermi velocity", "method": {"name": "r²SCAN", "program": "The DFT code and BoltzTraP2 26.3.1", "known_error": "In our tests on 28 metals, its plasma frequencies missed the measured ones by 13% in the median and were mostly too high, most of all in the magnets Fe and FeSn, at 1.7 and 2.6 times the measured."}, "notes": ["BoltzTraP2 interpolated the bands from 1820 irreducible k-points. The sums over the Fermi surface are at 300 K, without spin–orbit coupling. The plasma frequency is Drude's, unscreened. All electrons are taken to have one mean free path λ, which isn't calculated. Correlations that make electrons heavier are left out."], "structure": {"cell": {"a": 7.213, "c": 5.895}, "sites": [["Zn", "6k", 0.3364, 0, 0.1921], ["Ga", "2c", "1/3", "2/3", 0], ["Ga", "6k", 0.3298, 0, 0.6424], ["Al", "1a", 0, 0, 0]], "relaxed_in": "r²SCAN", "starting_structure": "a calculated one from the Alexandria database"}, "values": {"plasma_frequency_eV": 8.43, "rms_fermi_velocity_1e5_m_per_s": 12.2, "resistivity_times_mean_free_path_1e-16_ohm_m2": 8.92, "lowest_plasma_frequency_eV": 7.61, "highest_plasma_frequency_eV": 9.87, "resistivity_times_mean_free_path_along_best_axis_1e-16_ohm_m2": 6.82, "resistivity_times_mean_free_path_along_worst_axis_1e-16_ohm_m2": 10.5}, "ground_state": {"method": "r²SCAN", "program": "dft", "energy_above_hull_meV_per_atom": 128, "magnetic_order": "none"}, "notes_on_the_results": {"notes": ["The plasma frequency is 7.61 eV in the ab plane and 9.87 along c, with a root mean square of 8.43. On their own k-mesh, these sums have 0.32 states per eV and atom at the Fermi level.", "The resistivity times λ is 10.5 × 10⁻¹⁶ Ω m² in the ab plane and 6.82 along c, with a harmonic mean of 8.92."]}, "run_times": {"this_property": ["r²SCAN single point with band energies, 9 runs (15 atoms, 252 k-points): from 5 s (bands at 44 k-points) to 81 s (bands at 1,820 k-points) on 16 vCPUs, summing to 4.3 min.", "BoltzTraP2, band interpolation and Boltzmann transport, 5 runs (15 atoms, 8 bands): from 18 s (44 irreducible k-points) to 31 s (1,820 irreducible k-points) on 4 vCPUs (Intel Xeon), summing to 2.0 min.", "Together these used 77 vCPU-minutes."]}}